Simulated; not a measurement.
{"formula": "NbFe4Zn", "space_group": "F-43m", "property": "magnetic moments under pressure", "method": {"name": "r²SCAN, from cells of slightly less and more volume with the shape and atoms relaxed, at 0 K", "program": "dft", "known_error": "In our tests of r²SCAN on three strongly magnetic metals, the net moment's fall with pressure was within 12% of the measured one in two of them, but three times too small in YFe₂, and in 29 crystals whose d ln m/d ln V was 1 or more, another meta-GGA found no magnetic order in half, and typically differed by a factor of two in the rest."}, "notes": ["The remaining notes are on the crystal's structure and ground state.", "r²SCAN puts the magnetic metals Cr, Fe and Co too low in energy beside many of their compounds, so one that has been made can seem unstable, most of all where that element is among its competing phases.", "r²SCAN can give a metal moments that are too large, or that the real one lacks, and can choose the wrong order."], "values": {"log_moment_slope_with_log_volume": 1.48, "hydrostatic_bulk_modulus_GPa": 155}, "structure": {"cell": {"a": 6.761}, "sites": [["Nb", "4a", 0, 0, 0], ["Fe", "16e", 0.6243, 0.6243, 0.6243], ["Zn", "4c", 0.25, 0.25, 0.25]], "relaxed_in": "r²SCAN", "starting_structure": "a calculated one from the Open Quantum Materials Database"}, "ground_state": {"method": "r²SCAN", "program": "dft", "energy_above_hull_meV_per_atom": 71, "magnetic_order": "ferrimagnetic"}, "notes_on_the_results": {"notes": ["With 2% less and more volume (steps of 0.02 in ln V), and the shape and atoms relaxed, in the same magnetic order, the pressure changes by +3.33 and −2.88 GPa, which is a bulk modulus of 155 GPa.", "The integral of the spin density's size, which is 1.87 μB per atom, changes by −2.81% when squeezed and by +3.10% when stretched, so d ln m/d ln V is 1.48. The net moment changes by −0.089 and +0.118 μB per formula unit."]}, "run_times": {"this_property": ["r²SCAN relaxation in a fixed cell, 3 runs (6 atoms, 11×11×11 k-mesh, spin-polarised, 3 steps): 12 s each on 16 vCPUs (AMD EPYC), summing to 36 s."]}}